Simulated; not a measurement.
{"formula": "BaMg5Bi4", "space_group": "P-3m1", "property": "surface energy and band edges", "of": {"face": "(1 0 -1 0)", "termination": "half a plane of Mg2Bi2, with half a plane of Mg2Bi2 at 1.37 Å and BaMg at 2.75 Å beneath it as cut"}, "method": {"name": "r²SCAN+rVV10 on a slab", "program": "dft"}, "notes": ["The cut isn't flat, but goes round some atoms.", "The cut breaks 10.8 Mg–Bi (2.92 to 3.19 Å) and 2.7 Ba–Bi (3.53 Å) bonds per nm², besides 2.7 Mg–Mg (3.37 Å) contacts, for the two new faces together.", "The slab is bare and stoichiometric. A learned potential (PET-OMat) chose its cut and starting positions, from which r²SCAN+rVV10 relaxed it, with its middle held.", "The values leave out spin–orbit coupling.", "The remaining notes are on the crystal's structure and ground state.", "Without spin–orbit coupling, the gap in r²SCAN+rVV10 of a compound of Pb, Bi or Po can be far wider than the real one, as it is in PbTe and Bi₂Te₃.", "With spin–orbit coupling a gap in r²SCAN+rVV10 is usually too narrow, so it needn't be nearer the real one than the gap without."], "caution": "Some of these results are doubtful; see the notes after them.", "values": {"surface_energy_J_per_m2": null, "ionisation_energy_eV": null, "electron_affinity_eV": null}, "structure": {"cell": {"a": 4.756, "c": 15.643}, "sites": [["Ba", "1a", 0, 0, 0], ["Mg", "1b", 0, 0, 0.5], ["Mg", "2d", "1/3", "2/3", 0.2048], ["Mg", "2d", "1/3", "2/3", 0.67], ["Bi", "2d", "1/3", "2/3", 0.3962], ["Bi", "2d", "1/3", "2/3", 0.8581]], "relaxed_in": "r²SCAN+rVV10", "starting_structure": "a calculated one, made by putting other elements into a structure from the Materials Project or the Crystallography Open Database and relaxing it with the learned potential PET-OMat", "slab": {"atoms": 50, "thickness_A": 20.6, "surface_cell": {"a": 4.76, "b": 15.64, "gamma": 90.0}}}, "ground_state": {"method": "r²SCAN+rVV10", "program": "dft", "energy_above_hull_meV_per_atom": 7, "magnetic_order": "none"}, "notes_on_the_results": {"notes": ["More than 3.5 Å below the face, neighbouring atoms move 0.6 Å against each other as the slab relaxes, so it may no longer be a piece of this crystal. So its figures are unreliable, and none is given as a value."], "on_the_method": {"known_error": "None applies, since it gives no value."}}, "run_times": {"this_property": ["The learned potential PET-OMat, first guess at the structure, which DFT may not use (10 atoms): 6 s on 4 vCPUs (Intel Xeon).", "The learned potential PET-OMat, screening and relaxations of candidate slabs, 3 runs (at most 128 atoms): from 53 s (1 face) to 4.9 min (13 faces) on 16 vCPUs, summing to 7.3 min.", "r²SCAN+rVV10 relaxation in a fixed cell, 6 runs (cell with vacuum): from 16 s (20 atoms, 15 k-points, 6 steps) to 80 s (50 atoms, 10 k-points, 5 steps) on 16 vCPUs, summing to 4.3 min.", "r²SCAN+rVV10 single point, 5 runs: from 29 s (20 atoms, 24 k-points, cell with vacuum) to 60 s (20 atoms, 8 k-points, cell with vacuum) on 4 vCPUs, summing to 3.5 min.", "r²SCAN+rVV10 single point, 6 runs: from 8 s (20 atoms, 72 k-points) to 65 s (50 atoms, 12 k-points, cell with vacuum) on 16 vCPUs, summing to 4.1 min.", "r²SCAN+rVV10 single point with band energies, 3 runs (cell with vacuum): from 47 s to 2.9 min (both of those: 50 atoms, 12 k-points, bands at 18 k-points) on 16 vCPUs, summing to 4.5 min.", "r²SCAN+rVV10 single point with band energies (10 atoms, 72 k-points, bands at 1 k-point): 12 s on 4 vCPUs (Intel Xeon).", "HSE06 single point with band energies (10 atoms, 72 k-points, bands at 1 k-point): 29 s on 16 vCPUs (AMD EPYC).", "HSE06 single point, 2 runs (cell with vacuum): 27 s (20 atoms, 8 k-points) and 2.6 min (30 atoms, 4 k-points) on 16 vCPUs.", "Together these used 6.6 vCPU-hours.", "These runs were for 3 cuts of its faces together."]}}